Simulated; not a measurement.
{"material": "Mo(110) on Mo₂N(100) (anti-anatase structure)", "family": "metal films on conducting carbides and nitrides", "design": {"metal": "Mo(110)", "substrate": "Mo2N(100)"}, "interface": "Mo(110) on Mo₂N(100) (anti-anatase structure)", "metal_structure": "bcc", "model": "A clean film on a clean face, at 0 K. It is strained to a common cell with at least six of its atoms to a layer, and never to a smaller one or a multiple of that, even where the two lattices match, so it usually meets the face at many different sites. The work of adhesion is the work to part them, or twice the metal's surface energy if that is less. The contact angle follows from it by the Young–Dupré equation.", "method": "r²SCAN+rVV10 with PAW at 450 eV, in the DFT code. The learned potential PET-MAD searched for the face's reconstruction and the film's placing, and DFT relaxed the lowest that it found, with the ceramic's lower half held and the film's outer layers rigid. There is no dipole correction. Each material's crystal and surface energy, and an insulator's band edges, were calculated once beforehand, and aren't among this design's timed runs.", "check_against_measurements": {"summary": "The work of adhesion was compared with published wetting, mostly read at second hand (Samsonov 1980, Xiao 1996, Nicholas 1998, Frage 2002, and others). Nearly all is of liquid drops, whose works were divided by 0.78, the median ratio of the liquids' measured tensions to the calculated surface energies. Only six pairs on these crystals were scored, too few for a verdict. Changes between Ag, Cu, Co and Ni on TiN were 0.89 J/m² off, against 1.68 for predicting none. The one change of substrate was 2.7 J/m² off, against a single doubtful angle for Co on ZrN, so the least change is supported only for a change of metal. On TiN and TiC, Ag, Cu, Co and Sn came out 0.5 to 1.2 J/m² too high. Pairs that reacted in the laboratory or were disputed were left out, though some are allowed here, such as Co on TiC. The angle was not scored, and the height is unchecked. Those six are all on the rock salt structure. Two that were found later, Cu on Mo₂C and Ag on Ti₂SnC, were missed by 0.1 and 0.2 J/m². The second was calculated to wet fully, so its value is just twice silver's surface energy. The other structures are unchecked, as are films of Sb, Bi and compounds.", "properties": {"work of adhesion": {"bar": "missed, with an error in a change of 1.30 J/m² where at most 0.45 was allowed, on 4 independent changes where 8 were needed", "least_change_taken_as_resolved": "1.5 J/m²"}}}, "work_of_adhesion_J_per_m2": 4.5, "work_to_part_J_per_m2": 4.5, "work_to_part_before_sides_relax_J_per_m2": 5.34, "work_to_part_by_PET_MAD_J_per_m2": 3.87, "given_back_as_sides_relax_J_per_m2": {"film": 0.33, "ceramic": 0.51}, "contact_angle_degrees": 70, "metal_surface_energy_J_per_m2": 3.37, "ceramic_surface_energy_mean_of_both_faces_J_per_m2": 2.39, "first_layer_above_highest_ceramic_atom_angstrom": 2.22, "first_layer_to_nearest_ceramic_atom": {"Mo–Mo": {"least_angstrom": 2.52, "mean_angstrom": 2.69, "film_atoms": 10, "film_atoms_near_the_least": 10, "near_means_within_angstrom": 0.35}, "Mo–N": {"least_angstrom": 2.15, "mean_angstrom": 2.97, "film_atoms": 10, "film_atoms_near_the_least": 4, "near_means_within_angstrom": 0.35}}, "in_the_top_angstrom_of_a_cell_of_the_bare_face": "2 N and 4 Mo", "area_angstrom2": 67.1, "film_principal_strains": [0.0057, -0.0445], "angle_as_laid_between_film_shortest_in_plane_bond_and_face_shortest_repeat_degrees": 36.7, "k_mesh": [6, 2, 1], "crystals": ["Mo₂N is indexed in I41/amd, with a = 4.248 Å, c = 7.903 Å, as DFT relaxed it. It started from the Crystallography Open Database's entry 1541975, which PET-MAD relaxed first."], "structure_relaxed_by_PET_MAD": {"cell_angstrom": [[4.248, 0.0, 0.0], [0.0, 15.807, 0.0], [0.0, 0.0, 26.601]], "elements": ["Mo", "Mo", "Mo", "Mo", "Mo", "Mo", "Mo", "Mo", "N", "N", "N", "N", "Mo", "Mo", "Mo", "Mo", "Mo", "Mo", "Mo", "Mo", "N", "N", "N", "N", "Mo", "Mo", "Mo", "Mo", "Mo", "Mo", "Mo", "Mo", "N", "N", "N", "N", "Mo", "Mo", "Mo", "Mo", "Mo", "Mo", "Mo", "Mo", "N", "N", "N", "N", "Mo", "Mo", "Mo", "Mo", "Mo", "Mo", "Mo", "Mo", "Mo", "Mo", "Mo", "Mo", "Mo", "Mo", "Mo", "Mo", "Mo", "Mo", "Mo", "Mo", "Mo", "Mo", "Mo", "Mo", "Mo", "Mo", "Mo", "Mo", "Mo", "Mo", "Mo", "Mo", "Mo", "Mo", "Mo", "Mo", "Mo", "Mo", "Mo", "Mo"], "positions_angstrom": [[2.125, 7.918, 5.732], [2.125, 0.014, 5.732], [2.125, 4.14, 5.71], [2.125, 12.043, 5.71], [0.0, 1.969, 5.732], [0.0, 9.873, 5.732], [0.001, 5.746, 5.711], [0.001, 13.65, 5.711], [2.124, 2.104, 5.5], [2.124, 10.008, 5.5], [0.001, 15.684, 5.5], [0.001, 7.781, 5.5], [0.0, 3.841, 7.729], [0.0, 11.745, 7.729], [0.0, 0.11, 7.729], [0.0, 8.014, 7.729], [2.124, 6.038, 7.729], [2.124, 13.941, 7.729], [2.124, 1.866, 7.729], [2.124, 9.769, 7.729], [0.0, 5.928, 7.729], [0.0, 13.831, 7.729], [2.124, 3.952, 7.729], [2.124, 11.855, 7.729], [2.123, 7.757, 9.773], [2.124, 15.637, 9.954], [2.124, 4.03, 9.936], [2.125, 11.935, 9.866], [0.003, 2.162, 9.954], [0.002, 10.036, 9.776], [0.002, 5.856, 9.868], [-0.001, 13.765, 9.938], [2.126, 1.916, 9.909], [2.123, 9.843, 9.85], [-0.0, 0.075, 9.91], [-0.007, 7.947, 9.85], [-0.0, 4.05, 11.917], [-0.001, 11.42, 12.001], [0.001, -0.292, 12.015], [0.002, 8.145, 11.989], [2.126, 6.373, 12.0], [2.126, 13.747, 11.917], [2.125, 2.28, 12.019], [2.125, 9.647, 11.992], [0.001, 6.109, 11.999], [0.001, 13.478, 12.073], [2.122, 4.313, 12.079], [2.121, 11.686, 11.996], [4.249, 9.736, 14.246], [6.374, 11.397, 14.156], [4.248, 13.091, 14.191], [6.372, 14.62, 14.396], [4.247, 16.099, 14.529], [6.371, 17.511, 14.533], [4.249, 18.988, 14.398], [6.374, 20.52, 14.195], [4.25, 22.21, 14.158], [6.372, 8.065, 14.244], [4.248, 8.105, 16.542], [6.372, 9.698, 16.543], [4.248, 11.285, 16.512], [6.372, 12.85, 16.535], [4.249, 14.408, 16.646], [6.373, 15.997, 16.714], [4.25, 17.61, 16.715], [6.374, 19.201, 16.646], [4.249, 20.759, 16.534], [6.373, 22.326, 16.512], [4.248, 9.692, 18.878], [6.372, 11.272, 18.878], [4.248, 12.853, 18.878], [6.372, 14.434, 18.878], [4.248, 16.015, 18.878], [6.372, 17.595, 18.878], [4.248, 19.176, 18.878], [6.372, 20.757, 18.878], [4.248, 22.337, 18.878], [6.372, 8.111, 18.878], [4.248, 8.111, 21.1], [6.372, 9.692, 21.1], [4.248, 11.272, 21.1], [6.372, 12.853, 21.1], [4.248, 14.434, 21.1], [6.372, 16.015, 21.1], [4.248, 17.595, 21.1], [6.372, 19.176, 21.1], [4.248, 20.757, 21.1], [6.372, 22.337, 21.1]]}, "structure_relaxed_by_DFT": {"cell_angstrom": [[4.248, 0.0, 0.0], [0.0, 15.807, 0.0], [0.0, 0.0, 26.601]], "elements": ["Mo", "Mo", "Mo", "Mo", "Mo", "Mo", "Mo", "Mo", "N", "N", "N", "N", "Mo", "Mo", "Mo", "Mo", "Mo", "Mo", "Mo", "Mo", "N", "N", "N", "N", "Mo", "Mo", "Mo", "Mo", "Mo", "Mo", "Mo", "Mo", "N", "N", "N", "N", "Mo", "Mo", "Mo", "Mo", "Mo", "Mo", "Mo", "Mo", "N", "N", "N", "N", "Mo", "Mo", "Mo", "Mo", "Mo", "Mo", "Mo", "Mo", "Mo", "Mo", "Mo", "Mo", "Mo", "Mo", "Mo", "Mo", "Mo", "Mo", "Mo", "Mo", "Mo", "Mo", "Mo", "Mo", "Mo", "Mo", "Mo", "Mo", "Mo", "Mo", "Mo", "Mo", "Mo", "Mo", "Mo", "Mo", "Mo", "Mo", "Mo", "Mo"], "positions_angstrom": [[2.125, 7.918, 5.732], [2.125, 0.014, 5.732], [2.125, 4.14, 5.71], [2.125, 12.043, 5.71], [0.0, 1.969, 5.732], [0.0, 9.873, 5.732], [0.001, 5.746, 5.711], [0.001, 13.65, 5.711], [2.124, 2.104, 5.5], [2.124, 10.008, 5.5], [0.001, 15.684, 5.5], [0.001, 7.781, 5.5], [0.0, 3.841, 7.729], [0.0, 11.745, 7.729], [0.0, 0.11, 7.729], [0.0, 8.014, 7.729], [2.124, 6.038, 7.729], [2.124, 13.941, 7.729], [2.124, 1.866, 7.729], [2.124, 9.769, 7.729], [0.0, 5.928, 7.729], [0.0, 13.831, 7.729], [2.124, 3.952, 7.729], [2.124, 11.855, 7.729], [2.123, 7.776, 9.781], [2.124, 15.618, 9.932], [2.124, 4.058, 9.942], [2.125, 11.932, 9.869], [0.0, 2.168, 9.935], [0.0, 10.012, 9.78], [0.001, 5.857, 9.868], [0.0, 13.728, 9.939], [2.124, 1.938, 9.873], [2.124, 9.86, 9.844], [0.0, 0.041, 9.872], [-0.001, 7.929, 9.844], [0.0, 4.01, 11.944], [-0.0, 11.434, 11.985], [0.001, -0.219, 12.021], [-0.0, 8.144, 11.974], [2.123, 6.357, 11.985], [2.124, 13.78, 11.944], [2.124, 2.202, 12.023], [2.124, 9.648, 11.974], [-0.001, 6.083, 12.018], [0.001, 13.524, 12.074], [2.124, 4.266, 12.075], [2.124, 11.708, 12.017], [4.248, 9.713, 14.22], [6.372, 11.398, 14.141], [4.248, 13.112, 14.217], [6.372, 14.629, 14.412], [4.248, 16.096, 14.494], [6.372, 17.509, 14.5], [4.248, 18.975, 14.415], [6.372, 20.491, 14.218], [4.248, 22.205, 14.14], [6.372, 8.082, 14.219], [4.248, 8.097, 16.519], [6.372, 9.702, 16.52], [4.248, 11.29, 16.486], [6.372, 12.85, 16.521], [4.248, 14.412, 16.63], [6.372, 16.004, 16.701], [4.248, 17.601, 16.702], [6.372, 19.194, 16.631], [4.248, 20.756, 16.521], [6.372, 22.315, 16.485], [4.248, 9.69, 18.847], [6.372, 11.271, 18.847], [4.248, 12.852, 18.847], [6.372, 14.432, 18.847], [4.248, 16.013, 18.847], [6.372, 17.594, 18.847], [4.248, 19.174, 18.847], [6.372, 20.755, 18.847], [4.248, 22.336, 18.847], [6.372, 8.11, 18.847], [4.248, 8.11, 21.07], [6.372, 9.69, 21.07], [4.248, 11.271, 21.07], [6.372, 12.852, 21.07], [4.248, 14.432, 21.07], [6.372, 16.013, 21.07], [4.248, 17.594, 21.07], [6.372, 19.174, 21.07], [4.248, 20.755, 21.07], [6.372, 22.336, 21.07]]}, "run_times": ["search of a film's placings with PET-MAD (88 atoms): 53 s on 16 vCPUs (AMD EPYC).", "r²SCAN+rVV10 relaxation of a slab, 5 runs (40 to 88 atoms): 78 to 618 s each on 16 vCPUs (AMD EPYC, Intel Xeon)."]}